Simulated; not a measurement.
{"formula": "NdScGe", "space_group": "I4/mmm", "property": "magnetic moments under pressure", "method": {"name": "r²SCAN, from cells of slightly less and more volume with the shape and atoms relaxed, at 0 K", "program": "our DFT code", "known_error": "In our tests of r²SCAN on three strongly magnetic metals, the net moment's fall with pressure was within 12% of the measured one in two of them, but three times too small in YFe₂, and in 29 crystals whose d ln m/d ln V was 1 or more, another meta-GGA found no magnetic order in half, and typically differed by a factor of two in the rest; none of those tests used our PAW files with 4f in the core."}, "notes": ["Those differ slightly, which adds to the error of any difference between the runs, and can by itself fail a check.", "The remaining notes are on the crystal's structure and ground state.", "Nd is calculated as trivalent, with its 4f electrons held in the core, so their moment and levels are left out. Its PAW file is pslibrary's, regenerated with an added f projector that was set by agreement with VASP.", "r²SCAN can give a metal moments that are too large, or that the real one lacks, and can choose the wrong order."], "values": {"log_moment_slope_with_log_volume": 0.12, "hydrostatic_bulk_modulus_GPa": 71.1}, "structure": {"cell": {"a": 4.316, "c": 15.998}, "sites": [["Nd", "4e", 0, 0, 0.1774], ["Sc", "4c", 0, 0.5, 0], ["Ge", "4e", 0, 0, 0.3781]], "relaxed_in": "r²SCAN", "starting_structure": "a calculated one from the Materials Project"}, "ground_state": {"method": "r²SCAN", "program": "our DFT code", "energy_above_hull_meV_per_atom": 0, "magnetic_order_without_4f_moments": "ferromagnetic"}, "notes_on_the_results": {"notes": ["With 2% less and more volume (steps of 0.02 in ln V), and the shape and atoms relaxed, in the same magnetic order, the pressure changes by +1.48 and −1.36 GPa, which is a bulk modulus of 71.1 GPa. Each 1% of volume changes a by 0.35% and c by 0.30%.", "The integral of the spin density's size, which is 0.39 μB per atom, changes by −0.35% when squeezed and by +0.14% when stretched, so d ln m/d ln V is 0.12. The net moment changes by +0.002 and −0.004 μB per formula unit."]}, "run_times": {"this_property": ["Our DFT code, r²SCAN relaxation in a fixed cell, 4 runs (6 atoms, 576 k-points, spin-polarised): from 16 s (2 steps) to 24 s (3 steps) on 16 vCPUs (AMD EPYC), summing to 77 s.", "Our DFT code, r²SCAN relaxation in a fixed cell (6 atoms, 576 k-points, spin-polarised, 3 steps): 38 s on 16 vCPUs (AMD EPYC).", "Together these used 31 vCPU-minutes."]}}